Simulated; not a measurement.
{"formula": "ScCrO3", "space_group": "P2_13", "property": "effective masses", "method": {"name": "r²SCAN+U without spin–orbit coupling or phonons, as the bare bands' conductivity masses, averaged over each edge's carriers at 300 K", "program": "The DFT code and BoltzTraP2 26.3.1"}, "notes": ["The distance to the next band is the least at one k-point, among the states within 0.1 eV of the edge.", "The masses are averaged over magnetic domains.", "The moments are held in their order, which a real crystal may have lost at 300 K. Another order, even of nearly the same energy, can halve or double a heavy mass.", "These masses can depend strongly on the U, and with the same U two codes differed by a quarter in one of our tests. Real carriers in such a crystal may hop as small polarons, which are left out.", "The remaining notes are on the crystal's structure and ground state.", "In our tests on oxides, the gap in r²SCAN with a U missed measured ones by 0.5 eV on average, and was about as often too wide as too narrow.", "r²SCAN+U can choose the wrong magnetic order, or give one to a crystal that really has none."], "caution": "Some of these results are doubtful; see the notes after them.", "values": {"electron_mass_mₑ": 7.2, "electron_density_of_states_mass_mₑ": 10, "effective_density_of_conduction_states_at_300_K_per_cm3": 8.5e+20, "conduction_bottom_at": "Γ", "distance_to_the_next_conduction_band_of_its_spin_eV": 0.01, "hole_mass_mₑ": 10, "hole_density_of_states_mass_mₑ": 13, "effective_density_of_valence_states_at_300_K_per_cm3": 1.2e+21, "valence_top_at": "X", "distance_to_the_next_valence_band_of_its_spin_eV": 0.0}, "structure": {"cell": {"a": 6}, "sites": [["Sc", "4a", 0.368, 0.368, 0.368], ["Cr", "4a", 0.0929, 0.0929, 0.0929], ["O", "12b", 0.0211, 0.277, 0.3625]], "relaxed_in": "r²SCAN+U (U = 1 eV on Cr)", "starting_structure": "a calculated one from the Alexandria database"}, "ground_state": {"method": "r²SCAN+U", "program": "dft", "energy_above_hull_meV_per_atom": 87, "magnetic_order": "antiferromagnetic"}, "notes_on_the_results": {"notes": ["The valence band comes within 0.02 eV of its top at Γ too.", "HSE06 puts the conduction bottom at X, so the electrons' masses may differ from these.", "The remaining notes are on the crystal's structure and ground state.", "Another structure of this formula, one from the Materials Project in space group Pnma, lies 63 meV per atom below the crystal."], "on_the_method": {"known_error": "We have no test on magnets or on bands as narrow as its electrons' and holes', whose masses depend strongly on the functional and the U, and whose real carriers often hop as small polarons."}}, "run_times": {"this_property": ["r²SCAN+U single point with band energies, 6 runs (20 atoms, 200 k-points, spin-polarised): from 22 s (bands at 1 k-point) to 88 s (bands at 296 k-points) on 16 vCPUs, summing to 6.4 min.", "BoltzTraP2, band interpolation and Boltzmann transport (20 atoms, 18 bands, 518 irreducible k-points): 11 s on 4 vCPUs (AMD EPYC).", "Together these used 1.7 vCPU-hours."]}}